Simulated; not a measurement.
{"material": "amorphous SiO₂/largely crystalline HfO₂ with an oxide layer of 75% Dy and 25% Ba", "family": "dipole layers between amorphous silica and largely crystalline hafnia", "design": {"dopant": "Dy", "codopant": "Ba", "share": 25}, "added_cations_1e14_per_cm2": {"Ba": 1.81, "Dy": 5.44}, "method": "Learned potentials made this structure. NEP89 quenched the two films, and PET-MAD relaxed them, and then, with every mass set to 25 u, melted the middle of the stack at 5000 K, held it at 3200 K for 4.5 ps, cooled it to 1400 K in 9 ps and then to 100 K, and relaxed it. r²SCAN in our DFT code at 500 eV (PAW, Γ point, dipole correction) then relaxed it for up to 12 steps, towards 0.12 eV/Å. Atoms tagged 0 stayed where the potentials put them, and those tagged 2 moved as one body. The undoped stacks' and crystalline oxides' values were calculated beforehand in our DFT code, with the same PAW files. A threshold shift is the vacuum step of a blank, which is the same stack with a layer of HfO₂, less this stack's. The learned potential is poor for open 4f shells, so it melted Y in place of Dy, and only the DFT relaxation tells the two apart. There Dy is trivalent, with its 4f electrons held in the core, so their levels are left out of the gap.", "check_against_measurements": "This method missed its check: for six elements, differences between mean shifts were 0.32 V off, where 0.25 was allowed and predicting no change gives 0.44. That supports a large change's direction, and not its size. The other quantities are unchecked. No measured shift was compared for Ba. Measured with Dy alone, in other stacks: about −0.25 V from a 1 nm cap, of which an unknown share reached the interface (Van Elshocht et al., Journal of Vacuum Science and Technology B 27, 209, 2009).", "limits": "There is no silicon channel, gate metal or fixed charge, and the layer was put at the interface by hand. The potentials have no explicit long-range electrostatics. PET-MAD's energies favour large dipoles more than r²SCAN's do, so it probably exaggerates differences between layers. The slab's free faces can set its gap. The melt's height is fixed by an assumed volume for each oxide, which the added thickness mostly repeats.", "note": "This is one small glass. Its step scatters from glass to glass by 0.6 to 1.2 V, depending on the layer, so only the mean of many is a prediction. A state's shares are as our DFT code divides it among the atoms, and another division would give other shares.", "caution": "Some of these results are doubtful; see the notes after them.", "zero_of_the_shifts": "The blank only adds HfO₂ to HfO₂, which should shift nothing, yet its vacuum step lies 0.26 ± 0.05 V from that of the stack with no layer, for an unknown cause. So the zero of these shifts is unsure by about that much, and those from the blank were mostly more negative than the measured ones.", "threshold_shift_of_all_cells_V": {"mean": -0.667, "standard_error": 0.075, "cells": 128, "mean_from_the_stack_with_no_layer": -0.402}, "r2SCAN": {"vacuum_step_hafnia_less_silica_eV": 0.37, "slab_gap_eV": 3.493, "highest_filled_state_shares": {"O": 0.95, "Si": 0.0, "Hf": 0.05, "Ba": 0.0, "Dy": 0.0}, "lowest_empty_state_shares": {"O": 0.69, "Si": 0.23, "Hf": 0.04, "Ba": 0.02, "Dy": 0.03}, "threshold_shift_V": -1.963, "largest_force_left_eV_per_angstrom": 0.095, "dopants": {"Ba": {"effective_coordination_number": 5.44, "oxygen_bond_angstrom": 2.665, "share_of_its_oxygens_on_Si": 0.58, "share_of_its_oxygens_on_Hf": 0.42}, "Dy": {"effective_coordination_number": 4.88, "oxygen_bond_angstrom": 2.252, "share_of_its_oxygens_on_Si": 0.26, "share_of_its_oxygens_on_Hf": 0.78}}, "Si_O_Si_bridges": 43, "oxygens_on_one_Si": 10, "O_O_bonds": 0}, "structure_from_the_learned_potentials": {"cell_angstrom": [10.5, 10.5, 29.0], "elements": "O O O Si O Si O Si O O O Si Si O Si O Si O O Si O O O Si Si O O O Si Si O Si O Si O Si O Si O Si O O Si O Si O O O O Si O O O O O O O O O O Si O Si O Si O O O O O Si O O O O O Hf O Hf Hf Hf Hf O O O O Hf O O Hf O O Hf O O Hf O O Hf O O O Hf O O O O Hf O Hf Hf O O O Hf O Hf O Hf O Hf O O Hf O O O O O O O O O O Hf Hf O Hf O Hf O O Hf O O Ba Dy Dy O Dy O O O O O O Ba O O O Dy Dy Dy", "tags": "0001011001011100000101101101110001101010100110110100101011000011010100011111211122112121222222122211211121212212221112121112222121121121221221121111111111111111111", "positions_angstrom": [[5.747, 2.725, 7.519], [1.735, 3.892, 5.55], [0.318, 4.396, 7.697], [6.198, 3.141, 9.006], [6.294, 5.914, 7.379], [3.779, 4.762, 10.39], [0.036, 4.212, 10.143], [0.259, 4.372, 6.069], [9.318, 0.576, 5.289], [6.408, 5.387, 12.456], [5.131, 6.697, 5.283], [10.198, 10.17, 13.726], [0.988, 4.918, 9.062], [2.91, 3.088, 13.919], [8.843, 1.992, 5.949], [10.344, 5.91, 5.666], [7.461, 5.685, 8.481], [9.013, 8.357, 5.928], [1.593, 8.544, 7.653], [6.673, 9.17, 10.954], [6.5, 4.325, 5.328], [5.684, 9.078, 9.634], [1.162, 0.25, 13.943], [5.953, 2.95, 5.93], [1.447, 8.046, 9.179], [6.188, 7.907, 11.845], [3.918, 0.04, 8.515], [9.361, 6.752, 11.584], [9.624, 8.282, 11.29], [4.258, 8.967, 8.866], [9.634, 3.344, 5.459], [9.035, 6.769, 6.13], [1.346, 0.962, 8.321], [1.938, 3.729, 12.797], [3.989, 1.187, 11.002], [6.416, 5.857, 5.75], [0.327, 8.719, 10.157], [2.049, 9.017, 6.17], [6.469, 1.86, 9.946], [10.226, 0.905, 8.352], [7.04, 6.355, 9.898], [4.352, 7.884, 7.622], [3.193, 3.701, 6.278], [1.004, 6.517, 9.15], [6.068, 6.39, 11.236], [0.735, 9.336, 5.313], [2.939, 8.47, 9.783], [2.548, 4.582, 9.36], [9.304, 1.963, 7.518], [5.502, 1.425, 11.227], [8.743, 6.346, 7.703], [9.842, 10.011, 7.625], [1.09, 2.644, 11.84], [4.4, 3.028, 5.365], [8.281, 9.068, 10.722], [3.531, 5.275, 6.759], [4.978, 3.877, 9.777], [3.18, 4.388, 11.866], [7.236, 1.981, 5.614], [2.794, 10.474, 6.278], [9.833, 9.723, 6.025], [7.792, 6.409, 5.175], [10.223, 2.816, 10.898], [8.942, 3.171, 11.807], [3.943, 6.858, 6.386], [10.052, 1.467, 9.932], [7.516, 4.09, 8.798], [9.285, 0.725, 12.909], [2.828, 7.73, 5.572], [3.059, 2.506, 7.4], [2.815, 0.906, 7.63], [6.404, 0.094, 11.736], [2.457, 2.581, 20.216], [7.629, 1.048, 17.374], [0.649, 2.514, 18.283], [8.189, 8.601, 17.533], [0.505, 5.504, 23.394], [9.376, 3.521, 16.5], [7.621, 2.729, 16.104], [9.644, 4.013, 18.418], [2.256, 8.168, 22.29], [7.504, 5.504, 23.394], [2.78, 0.157, 18.868], [5.94, 0.334, 19.532], [7.505, 6.757, 21.811], [2.127, 4.131, 16.654], [9.254, 8.168, 22.293], [5.71, 2.896, 20.06], [7.502, 4.033, 22.007], [5.751, 2.917, 22.297], [0.503, 9.283, 22.007], [9.253, 4.356, 23.822], [7.506, 0.252, 23.4], [7.502, 1.506, 21.819], [8.83, 0.32, 19.73], [0.504, 0.251, 23.401], [5.759, 9.605, 23.822], [2.254, 4.354, 23.824], [4.102, 6.95, 19.724], [0.785, 5.101, 19.188], [7.507, 9.285, 22.003], [7.39, 3.511, 18.143], [7.965, 6.789, 16.638], [0.53, 9.23, 18.578], [5.749, 1.549, 23.773], [6.173, 5.964, 17.095], [2.252, 6.797, 23.762], [0.267, 7.2, 19.172], [5.754, 6.799, 23.764], [4.003, 5.504, 23.393], [5.475, 4.122, 17.927], [4.001, 4.031, 22.004], [9.252, 9.603, 23.825], [9.256, 1.547, 23.773], [2.245, 3.826, 18.617], [9.281, 7.976, 20.214], [7.807, 9.963, 16.045], [2.252, 1.544, 23.775], [7.748, 1.943, 13.016], [5.752, 4.358, 23.819], [4.181, 1.378, 19.683], [3.114, 9.306, 16.028], [3.755, 5.974, 14.835], [2.252, 2.914, 22.299], [0.504, 6.756, 21.809], [4.004, 6.757, 21.809], [2.257, 9.602, 23.82], [7.312, 1.078, 14.821], [9.256, 6.797, 23.766], [9.186, 6.052, 18.096], [2.272, 7.768, 19.973], [0.504, 1.504, 21.817], [3.98, 5.117, 18.952], [1.403, 7.128, 17.285], [9.252, 2.916, 22.298], [2.403, 8.905, 17.812], [4.001, 1.505, 21.817], [5.757, 8.168, 22.29], [7.815, 3.543, 14.18], [4.006, 0.251, 23.4], [4.009, 9.284, 22.006], [9.104, 2.969, 20.073], [7.462, 1.768, 19.516], [0.504, 4.031, 22.007], [10.279, 8.915, 12.653], [1.949, 0.095, 11.522], [7.524, 9.073, 19.567], [4.67, 7.676, 15.883], [4.523, 6.187, 10.668], [1.62, 5.744, 15.514], [6.674, 8.397, 15.506], [0.865, 4.778, 13.438], [5.733, 7.934, 20.205], [5.83, 2.453, 12.467], [8.971, 6.276, 15.044], [4.164, 7.89, 17.98], [2.225, 1.499, 15.87], [5.696, 3.515, 15.983], [9.509, 9.752, 15.134], [4.026, 2.619, 18.034], [0.482, 0.732, 19.647], [8.966, 5.27, 13.127], [4.917, 4.238, 13.899]]}, "structure_after_r2SCAN": {"cell_angstrom": [10.5, 10.5, 29.0], "elements": "O O O Si O Si O Si O O O Si Si O Si O Si O O Si O O O Si Si O O O Si Si O Si O Si O Si O Si O Si O O Si O Si O O O O Si O O O O O O O O O O Si O Si O Si O O O O O Si O O O O O Hf O Hf Hf Hf Hf O O O O Hf O O Hf O O Hf O O Hf O O Hf O O O Hf O O O O Hf O Hf Hf O O O Hf O Hf O Hf O Hf O O Hf O O O O O O O O O O Hf Hf O Hf O Hf O O Hf O O Ba Dy Dy O Dy O O O O O O Ba O O O Dy Dy Dy", "tags": "0001011001011100000101101101110001101010100110110100101011000011010100011111211122112121222222122211211121212212221112121112222121121121221221121111111111111111111", "positions_angstrom": [[5.747, 2.725, 7.519], [1.735, 3.892, 5.55], [0.318, 4.396, 7.697], [6.228, 3.105, 9.004], [6.294, 5.914, 7.379], [3.8, 4.692, 10.367], [0.124, 4.101, 10.14], [0.259, 4.372, 6.069], [9.318, 0.576, 5.289], [6.458, 5.282, 12.399], [5.131, 6.697, 5.283], [10.262, 9.985, 13.673], [1.032, 4.86, 9.062], [3.011, 2.828, 13.781], [8.843, 1.992, 5.949], [10.344, 5.91, 5.666], [7.461, 5.685, 8.481], [9.013, 8.357, 5.928], [1.593, 8.544, 7.653], [6.706, 9.065, 10.912], [6.5, 4.325, 5.328], [5.703, 9.045, 9.603], [1.247, -0.004, 13.913], [5.953, 2.95, 5.93], [1.473, 7.992, 9.16], [6.163, 7.846, 11.828], [3.918, 0.04, 8.515], [9.409, 6.594, 11.476], [9.648, 8.135, 11.223], [4.265, 8.966, 8.861], [9.634, 3.344, 5.459], [9.035, 6.769, 6.13], [1.346, 0.962, 8.321], [2.012, 3.514, 12.722], [4.047, 1.009, 10.951], [6.416, 5.857, 5.75], [0.33, 8.643, 10.106], [2.049, 9.017, 6.17], [6.51, 1.782, 9.874], [10.226, 0.905, 8.352], [7.022, 6.351, 9.882], [4.352, 7.884, 7.622], [3.193, 3.701, 6.278], [1.055, 6.46, 9.125], [6.067, 6.318, 11.235], [0.735, 9.336, 5.313], [2.96, 8.424, 9.763], [2.602, 4.534, 9.294], [9.304, 1.963, 7.518], [5.547, 1.317, 11.154], [8.743, 6.346, 7.703], [9.842, 10.011, 7.625], [1.165, 2.443, 11.754], [4.4, 3.028, 5.365], [8.3, 8.919, 10.669], [3.531, 5.275, 6.759], [5.011, 3.807, 9.788], [3.183, 4.261, 11.796], [7.236, 1.981, 5.614], [2.794, 10.474, 6.278], [9.833, 9.723, 6.025], [7.792, 6.409, 5.175], [10.288, 2.696, 10.876], [8.989, 3.029, 11.75], [3.943, 6.858, 6.386], [10.024, 1.371, 9.918], [7.516, 4.09, 8.798], [9.424, 0.6, 12.851], [2.828, 7.73, 5.572], [3.059, 2.506, 7.4], [2.815, 0.906, 7.63], [6.509, 0.017, 11.665], [2.522, 2.15, 20.004], [7.637, 0.714, 17.199], [0.754, 2.15, 18.046], [8.233, 8.269, 17.346], [0.596, 5.062, 23.182], [9.457, 3.159, 16.298], [7.678, 2.411, 15.958], [9.734, 3.635, 18.219], [2.347, 7.726, 22.078], [7.595, 5.063, 23.182], [2.873, -0.204, 18.603], [6.025, -0.059, 19.345], [7.597, 6.315, 21.599], [2.257, 3.795, 16.498], [9.346, 7.726, 22.081], [5.787, 2.507, 19.833], [7.594, 3.591, 21.795], [5.843, 2.475, 22.084], [0.595, 8.841, 21.795], [9.344, 3.915, 23.61], [7.597, -0.19, 23.188], [7.594, 1.064, 21.607], [8.92, -0.069, 19.49], [0.596, -0.191, 23.189], [5.85, 9.163, 23.61], [2.346, 3.913, 23.612], [4.181, 6.58, 19.526], [0.872, 4.716, 19.0], [7.598, 8.844, 21.791], [7.502, 3.164, 17.978], [8.027, 6.446, 16.515], [0.613, 8.852, 18.416], [5.84, 1.107, 23.561], [6.251, 5.593, 16.932], [2.344, 6.355, 23.55], [0.365, 6.815, 19.02], [5.845, 6.358, 23.552], [4.094, 5.062, 23.18], [5.554, 3.734, 17.824], [4.092, 3.589, 21.792], [9.344, 9.161, 23.613], [9.347, 1.105, 23.561], [2.329, 3.453, 18.455], [9.353, 7.568, 20.008], [7.824, 9.638, 15.887], [2.343, 1.103, 23.563], [7.798, 1.719, 12.906], [5.843, 3.917, 23.606], [4.266, 0.97, 19.484], [3.183, 8.924, 15.814], [3.808, 5.66, 14.681], [2.343, 2.472, 22.087], [0.595, 6.314, 21.597], [4.096, 6.315, 21.597], [2.348, 9.16, 23.608], [7.365, 0.783, 14.642], [9.348, 6.356, 23.554], [9.264, 5.679, 17.914], [2.357, 7.388, 19.784], [0.595, 1.062, 21.605], [4.056, 4.738, 18.794], [1.458, 6.759, 17.114], [9.344, 2.474, 22.086], [2.462, 8.533, 17.608], [4.093, 1.063, 21.605], [5.848, 7.726, 22.078], [7.791, 3.32, 14.063], [4.098, -0.19, 23.188], [4.1, 8.842, 21.794], [9.231, 2.544, 19.86], [7.56, 1.368, 19.318], [0.596, 3.589, 21.795], [10.307, 8.751, 12.575], [2.006, -0.078, 11.549], [7.606, 8.682, 19.399], [4.738, 7.348, 15.699], [4.522, 6.121, 10.664], [1.703, 5.418, 15.388], [6.725, 8.081, 15.302], [0.903, 4.527, 13.348], [5.822, 7.523, 19.99], [5.87, 2.332, 12.382], [9.026, 5.993, 14.907], [4.22, 7.517, 17.777], [2.448, 1.201, 15.791], [5.729, 3.151, 15.862], [9.553, 9.498, 15.034], [4.108, 2.239, 17.856], [0.571, 0.388, 19.433], [8.994, 5.059, 13.007], [5.031, 3.974, 13.859]]}, "notes_on_the_results": {"known_limit": "Where our DFT code holds a lanthanide's 4f shell in the core, it uses pslibrary's PAW files with an added f projector. That projector was set by agreement with VASP, so a repeat in VASP isn't wholly independent. "}, "run_times": ["melt and quench of 2 cells with the learned potential PET-MAD, 64 runs (163 atoms): 2,041 to 4,757 s each on 4 vCPUs (AMD EPYC, Intel Xeon).", "r²SCAN relaxation in our DFT code, 128 runs (163 atoms): 119 to 1,450 s each on 16 vCPUs (AMD EPYC, Intel Xeon).", "HSE06 single point in our DFT code, 4 runs (163 atoms): 458 to 1,595 s each on 16 vCPUs (AMD EPYC, Intel Xeon)."]}